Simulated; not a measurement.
{"title": "The residual resistivity of Cr3Si (A15) with vacancies on sites of Si, 6.2 for each 100 of all its sites, which is 25% of its Si sites", "composition, at.%": {"Cr": 80.0, "Si": 20.0}, "the perfect crystal": "Cr3Si (A15), Pm-3n (223)", "series": ["The residual resistivity of Cr3Si (A15) with vacancies on sites of Si", "The residual resistivity of Cr3Si (A15) with defects, about 6 for each 100 of all the crystal's sites", "The residual resistivity of silicides with vacancies on sites of Si, about 6 for each 100 of all the crystal's sites"], "method": "The Kubo–Greenwood formula, summed by our own script on the levels and velocities of plane-wave PAW DFT in VASP 6.6.1, in r²SCAN, PBEsol and LDA, all on structures that PBEsol relaxed at 400 eV on 2×2×2 k-points. Each method has one self-consistent run on each cell, on 8 other inequivalent k-points, at 400 eV, with a Gaussian smearing of 0.1 eV and the PBE PAW datasets Si and Cr_pv. These cells have no spin, since PBEsol, begun with parallel moments, had kept none over 0.15 μB by the end of its relaxation, though its iterations can lose weak ones. The perfect crystal was run without spin, though r²SCAN gives it moments in some of our other runs. A periodic cell conducts perfectly by itself, so each one's conductivity, as a mean over directions, was summed with an added scattering rate η of 0.1 to 0.5 eV (a Lorentzian's half width), and fitted to 1/(ρ + aη) + cη. The result is the cells' mean ρ, and the extrapolation is our own. The atoms are at rest, so it leaves out phonons, as well as grain boundaries, surfaces, spin–orbit coupling and localisation beyond the cell.", "structures found by": "Three supercells of different shapes each had 144 Cr and 48 Si sites. In each, 12 random Si atoms were taken out. Each cell was shaken and relaxed on the learned potential PET-MAD, and PBEsol then relaxed its atoms and its cell. The disorder is frozen in, and wasn't annealed. We didn't calculate whether the crystal would hold so much, or would hold it in this form, so a real film may instead have other defects, clusters or a second phase.", "our tests": "We compared about 680 of our results with about 3 defects for each 100 sites, in PBEsol, with the dilute limit by another method and program, which they needn't match exactly. In hosts with ample carriers, about 530 defects with no spin gave a median of 0.99 times that limit, with four fifths between 0.78 and 1.22 times, and all between 0.3 and 2.5. Another 70 weak scatterers, whose limit is under 5 µΩ·cm, gave 0.8 to 2.3 times, and 34 that were run with spin 0.2 to 1.9. In semimetals and other hosts with few carriers, 46 gave 0.1 to 3.3 times. That leaves out the cases that we call unresolved and ten whose guests lay in another place, and no larger amount was compared. The functionals share these errors, so their spread is no bound on them.", "lab check": "This method narrowly passed its lab check on crystals. r²SCAN (or PBEsol, for three with moments) was off by a factor of 1.32 on average, where our limit for passing is 1.35, against the measured residual resistivities of 21 crystals with 2 to 26% of vacancies or solutes. It gave 0.6 to 1.3 times the measured value, but 3.5 times for one nitride whose perfect crystal is unstable. It put in the right order all ten pairs that differ only in amount, and whose measured values differ by over 20%. None had interstitials or exchanged atoms, and none was of NiAl, TiN, Ru, Mo, Rh or Ir.", "doubts": ["These cells have no spin, though r²SCAN gives their host or guest moments in some of our other runs. So r²SCAN's value may not be for its own lowest state.", "Some of these results are doubtful; see the notes after them."], "results": {"r²SCAN": {"the same for the perfect crystal, which should give zero, µΩ·cm": 3.8, "states at the Fermi level, per eV and atom": 0.61}}, "the methods' range, as % of their mean": 2, "the resistivity over the number of defects for each 100 of all the sites, µΩ·cm": {"r²SCAN": 8.1}, "the first cell": {"vectors, Å": [[-0.001, -8.83, -8.82], [-0.001, -8.826, 8.816], [-13.235, -0.002, 0.0]], "atoms, Å": [["Si", -6.62, -11.06, 2.2], ["Si", -8.82, -13.24, 0.03], ["Si", -6.64, -6.63, -2.24], ["Si", -8.83, -8.8, -4.4], ["Si", -6.61, -6.62, 2.19], ["Si", -8.83, -8.83, 0.02], ["Si", -6.61, -15.45, -2.18], ["Si", -6.62, -11.04, 6.61], ["Si", -6.57, -11.02, -6.61], ["Si", -8.79, -4.42, -0.03], ["Si", -6.61, -11.03, -2.21], ["Si", -8.79, -4.44, 4.41], ["Si", -8.82, -8.83, 8.8], ["Si", -2.21, -11.06, 2.16], ["Si", -4.41, -13.21, -0.03], ["Si", -2.18, -6.67, -2.23], ["Si", -4.4, -8.87, -4.38], ["Si", -2.22, -6.59, 2.19], ["Si", -2.21, -15.41, -2.18], ["Si", -4.44, -8.8, 4.37], ["Si", -2.21, -2.22, -2.17], ["Si", -4.44, -4.43, -4.39], ["Si", -4.4, -0.03, 0.02], ["Si", -11.03, -11.03, 2.17], ["Si", -0.01, -13.2, -0.01], ["Si", -0.01, -8.84, -4.37], ["Si", -11.03, -6.62, 2.17], ["Si", -11.03, -15.42, -2.21], ["Si", -13.21, -8.83, 4.37], ["Si", -11.03, -2.24, -2.21], ["Si", -13.2, -4.42, -4.41], ["Si", -11.06, -11.04, -6.58], ["Si", -0.04, -4.45, 0.0], ["Si", -0.04, -13.23, -4.41], ["Si", -11.03, -6.63, -6.58], ["Si", -0.01, -8.83, -8.8], ["Cr", -8.82, -11.03, 1.11], ["Cr", -8.83, -11.03, 3.34], ["Cr", -6.57, -9.91, 0.0], ["Cr", -6.62, -12.14, -0.01], ["Cr", -5.54, -13.3, 2.19], ["Cr", -7.72, -13.3, 2.26], ["Cr", -8.88, -6.57, -3.32], ["Cr", -8.86, -6.63, -1.14], ["Cr", -6.67, -5.52, -4.47], ["Cr", -6.6, -7.7, -4.46], ["Cr", -5.49, -8.83, -2.16], ["Cr", -7.74, -8.83, -2.2], ["Cr", -8.82, -6.62, 1.09], ["Cr", -8.82, -6.67, 3.32], ["Cr", -6.55, -5.51, -0.02], ["Cr", -6.56, -7.74, -0.01], ["Cr", -5.5, -8.83, 2.13], ["Cr", -7.73, -8.83, 2.25], ["Cr", -8.82, -6.67, 5.5], ["Cr", -8.83, -15.44, -1.09], ["Cr", -6.55, -5.51, 4.41], ["Cr", -6.68, -7.74, 4.41], ["Cr", -5.52, -8.83, 6.62], ["Cr", -7.75, -8.82, 6.56], ["Cr", -8.82, -11.03, 5.46], ["Cr", -8.82, -2.21, -1.13], ["Cr", -6.67, -9.92, 4.4], ["Cr", -6.67, -12.17, 4.41], ["Cr", -5.51, -4.43, -2.15], ["Cr", -7.74, -4.42, -2.27], ["Cr", -8.82, -2.21, 1.11], ["Cr", -8.81, -11.04, -5.5], ["Cr", -6.61, -1.1, 0.0], ["Cr", -6.56, -3.34, 0.0], ["Cr", -5.44, -4.41, 2.21], ["Cr", -7.68, -4.41, 2.2], ["Cr", -8.88, -11.04, -3.28], ["Cr", -8.88, -11.03, -1.12], ["Cr", -6.62, -9.93, -4.41], ["Cr", -6.56, -12.16, -4.41], ["Cr", -5.48, -13.24, -2.26], ["Cr", -7.72, -13.24, -2.2], ["Cr", -8.78, -15.46, 1.14], ["Cr", -8.77, -6.58, -5.5], ["Cr", -6.61, -14.36, 0.06], ["Cr", -6.61, -16.54, 0.06], ["Cr", -5.51, -8.76, -6.6], ["Cr", -7.69, -8.78, -6.61], ["Cr", -4.43, -10.99, 1.06], ["Cr", -4.41, -11.04, 3.29], ["Cr", -2.21, -9.91, -0.06], ["Cr", -2.21, -12.1, -0.07], ["Cr", -1.13, -13.29, 2.2], ["Cr", -3.31, -13.3, 2.21], ["Cr", -4.41, -6.64, -3.31], ["Cr", -4.41, -6.62, -1.07], ["Cr", -2.21, -5.55, -4.46], ["Cr", -2.21, -7.74, -4.46], ["Cr", -1.1, -8.89, -2.15], ["Cr", -3.29, -8.88, -2.15], ["Cr", -4.41, -6.63, 1.05], ["Cr", -4.41, -6.56, 3.3], ["Cr", -2.28, -5.52, -0.03], ["Cr", -2.2, -7.77, 0.0], ["Cr", -1.1, -8.82, 2.14], ["Cr", -3.33, -8.83, 2.14], ["Cr", -4.41, -6.57, 5.49], ["Cr", -4.41, -15.45, -1.08], ["Cr", -2.27, -5.47, 4.41], ["Cr", -2.21, -7.7, 4.4], ["Cr", -1.1, -8.82, 6.6], ["Cr", -3.31, -8.82, 6.61], ["Cr", -4.41, -11.03, 5.52], ["Cr", -4.42, -2.27, -1.06], ["Cr", -2.21, -9.93, 4.4], ["Cr", -2.21, -12.15, 4.41], ["Cr", -1.1, -4.42, -2.21], ["Cr", -3.33, -4.44, -2.16], ["Cr", -4.36, -2.27, 1.12], ["Cr", -4.36, -11.09, -5.51], ["Cr", -2.2, -1.13, 0.06], ["Cr", -2.26, -3.33, 0.05], ["Cr", -1.16, -4.36, 2.2], ["Cr", -3.34, -4.36, 2.2], ["Cr", -4.36, -11.09, -3.3], ["Cr", -4.37, -10.97, -1.12], ["Cr", -2.2, -10.0, -4.41], ["Cr", -2.27, -12.11, -4.41], ["Cr", -1.14, -13.17, -2.2], ["Cr", -3.31, -13.19, -2.26], ["Cr", -4.41, -15.44, 1.15], ["Cr", -4.41, -6.63, -5.54], ["Cr", -2.21, -14.34, 0.06], ["Cr", -2.21, -16.54, 0.05], ["Cr", -1.16, -8.83, -6.6], ["Cr", -3.26, -8.83, -6.6], ["Cr", -13.24, -10.98, 1.04], ["Cr", -0.01, -11.04, 3.28], ["Cr", -11.07, -9.92, -0.06], ["Cr", -11.02, -12.1, -0.06], ["Cr", -9.9, -13.24, 2.26], ["Cr", -12.13, -13.24, 2.19], ["Cr", -13.18, -6.63, -3.28], ["Cr", -13.19, -6.68, -1.11], ["Cr", -10.98, -5.52, -4.36], ["Cr", -11.04, -7.7, -4.35], ["Cr", -9.98, -8.84, -2.2], ["Cr", -12.12, -8.83, -2.16], ["Cr", -0.01, -6.68, 1.06], ["Cr", -0.01, -6.61, 3.28], ["Cr", -11.03, -5.56, -0.06], ["Cr", -11.08, -7.74, -0.06], ["Cr", -9.92, -8.82, 2.26], ["Cr", -12.15, -8.83, 2.14], ["Cr", -0.01, -6.61, 5.51], ["Cr", 0.0, -15.44, -1.09], ["Cr", -11.04, -5.51, 4.4], ["Cr", -10.98, -7.74, 4.4], ["Cr", -9.91, -8.82, 6.56], ["Cr", -12.12, -8.83, 6.61], ["Cr", -0.01, -11.03, 5.51], ["Cr", -13.23, -2.22, -1.08], ["Cr", -10.98, -9.92, 4.4], ["Cr", -10.97, -12.16, 4.4], ["Cr", -9.92, -4.48, -2.26], ["Cr", -12.11, -4.47, -2.2], ["Cr", -0.06, -2.22, 1.14], ["Cr", -0.07, -11.03, -5.5], ["Cr", -11.03, -1.12, 0.0], ["Cr", -11.04, -3.34, 0.01], ["Cr", -9.92, -4.41, 2.2], ["Cr", -12.16, -4.42, 2.2], ["Cr", 0.0, -11.04, -3.25], ["Cr", -13.24, -10.98, -1.14], ["Cr", -11.03, -9.95, -4.34], ["Cr", -11.03, -12.12, -4.35], ["Cr", -9.94, -13.18, -2.21], ["Cr", -12.13, -13.18, -2.21], ["Cr", -0.06, -15.44, 1.14], ["Cr", -0.06, -6.63, -5.52], ["Cr", -11.04, -14.33, 0.01], ["Cr", -11.03, -16.54, 0.0], ["Cr", -9.93, -8.84, -6.61], ["Cr", -12.16, -8.83, -6.6]]}, "notes_on_the_results": {"doubts": ["In r²SCAN, PBEsol and LDA a higher range of η moves the value by over 20%.", "The perfect crystal should give zero, but gives 4.7 µΩ·cm in PBEsol and 4.8 µΩ·cm in LDA, as the fit can take low transitions between a crystal's own bands for scattering. This value may be too high by about as much."]}, "run_times": ["relaxations with the learned potential PET-MAD, and not DFT, 4 runs (180 to 192 atoms): 14 to 34 s each on 4 vCPUs (AMD EPYC, Intel Xeon).", "PBEsol test for moments, in VASP, 4 runs (180 to 192 atoms): 1,802 to 3,236 s each on 32 vCPUs (AMD EPYC, Intel Xeon).", "PBEsol relaxation, in VASP, 4 runs (180 to 192 atoms): 1,530 to 2,594 s each on 32 vCPUs (AMD EPYC).", "r²SCAN single point with optical matrix elements, in VASP, 6 runs (180 to 192 atoms): 3,557 to 4,661 s each on 32 vCPUs (AMD EPYC, Intel Xeon).", "PBEsol single point with optical matrix elements, in VASP, 6 runs (180 to 192 atoms): 1,802 to 5,220 s each on 32 vCPUs (AMD EPYC, Intel Xeon).", "LDA single point with optical matrix elements, in VASP, 6 runs (180 to 192 atoms): 2,154 to 2,915 s each on 32 vCPUs (AMD EPYC, Intel Xeon)."]}